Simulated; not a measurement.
{"formula": "SrYbCd2Bi4", "space_group": "I4mm", "property": "optical response and colour of a metal", "method": {"name": "r²SCAN+rVV10", "program": "dft", "known_error": "In our tests on 21 metals, its reflectance near 633 nm missed the measured one by 4 percentage points in the median, but by 19 to 28 in copper, TiN and AuAl₂, and in an earlier test by 38 in VN."}, "notes": ["The spectrum is that of independent particles, without local fields or spin–orbit coupling. The free electrons' damping isn't calculated, but taken as 0.1 eV. The transitions between bands are smeared by 0.1 eV, and their lifetimes, which would smooth peaks and dips, are left out.", "A reflectance is a flat surface's at normal incidence, and the colour is that of its mirror reflection in daylight. They and ε are means over polarisations. The film is free-standing and has that mean ε, and the sunlight is AM1.5G. The sphere is far smaller than the wavelength, and a value for a range is a mean over photon energy.", "Correlation, which makes the electrons of a narrow f band heavier, is left out, so the real plasma energies are probably lower. r²SCAN+rVV10 misplaces the f levels of Yb, so the transitions from or to them are unreliable.", "The lowest plasmon is taken as the first energy at which ε₁ rises through zero with an ε₂ under 2, or under 5 if that zero is sharp. The strongest peak of energy loss can lie far higher. Over 8 eV ε₁ often grazes zero, so the plasmon can be many eV wide, and another zero could have counted. Its energy hasn't been tested against measurement.", "The remaining notes are on the crystal's structure and ground state.", "r²SCAN binds trivalent Yb too weakly, by about 0.6 eV for each Yb atom beyond its usual error, and divalent YbCl₂ by 0.4, in our tests against measurement."], "caution": "The crystal's structure or ground state is in some doubt; see the notes after the results.", "structure": {"cell": {"a": 4.579, "c": 22.386}, "sites": [["Sr", "2a", 0, 0, 0], ["Yb", "2a", 0, 0, 0.228], ["Cd", "4b", 0, 0.5, 0.3587], ["Bi", "2a", 0, 0, 0.4481], ["Bi", "2a", 0, 0, 0.7677], ["Bi", "4b", 0, 0.5, 0.1195]], "relaxed_in": "r²SCAN+rVV10", "starting_structure": "a calculated one from the Open Quantum Materials Database"}, "values": {"unscreened_plasma_energy_of_free_electrons_eV": 3.39, "least_unscreened_plasma_energy_over_polarisations_eV": 0.95, "polarisation_of_plasmon_and_onset": "across c", "lowest_plasmon_eV": 12.08, "interband_onset_eV": null, "reflectance_percent": {"450 nm": 56, "550 nm": 48, "633 nm": 45, "650 nm": 45}, "permittivity_at_633_nm": {"ε1": 10, "ε2": 17}, "interband_ε2": {"0.5 eV": 69, "0.75 eV": 19, "1 eV": 12, "1.25 eV": 13, "1.5 eV": 13, "2 eV": 18, "3 eV": 20, "5 eV": 5.9}, "colour_CIELAB": {"L*": 75, "a*": 0, "b*": -7, "C*": 7}, "sunlight_absorbed_by_an_opaque_piece_percent": 46, "daylight_through_a_10_nm_film_percent": 22, "width_of_hyperbolic_range_eV": 0.5, "absorption_of_a_small_sphere_in_water_um2_per_um3": {"400 to 700 nm": 11, "700 to 1350 nm": 6.8}, "mean_interband_ε2_from_800_to_2500_nm": 19}, "ground_state": {"method": "r²SCAN+rVV10", "program": "dft", "energy_above_hull_meV_per_atom": 5, "magnetic_order": "none"}, "notes_on_the_results": {"notes": ["The free electrons' plasma energy is 3.39 eV (4.1 across c and 0.9 along c). The plasmon is given for light polarised across c, where the crystal conducts best. That polarisation's ε₁ first rises through zero at 1.48 eV, but with an ε₂ of 12 that is too damped to count as a plasmon. The lowest zero that is sharp, or has little loss, is the plasmon at 12.08 eV.", "Up to 8 eV, the mean ε₂ of the transitions between bands has a local peak of 25 at 2.6 eV. For light polarised across c, the ε₂ of the transitions between bands is already over 1 at 0.3 eV, the lowest energy that is looked at, so no onset is given. A clear window, in which it stays under 1 just above the plasmon, is looked for only where the plasmon lies under 5 eV.", "At 633 nm, by axis, ε is 7.2 + 14i across c and 17 + 25i along c. Depending on the polarisation, it reflects 42% across c and 52% along c, a contrast of 11 points by the unrounded values.", "The absorption of a small sphere of it in water has no strong, clear peak between 0.5 and 5 eV, but rises to 79 μm² per μm³ by 5 eV. The sphere's plasmon needs ε₁ near −3.5 and a small ε₂.", "From 0.52 eV to 1.02 eV the crystal is hyperbolic: ε₁ is negative for one polarisation and positive for another, and in both larger in size than ε₂. The loss matters least at 0.72 eV, where ε is −53 + 30i across c and 24 + 9.2i along c. Its lower end is set by the negative ε₁, and just beyond it ε is −104 + 105i across c. Its upper end is set by the negative ε₁, and just beyond it ε is −15 + 15i across c.", "The remaining notes are on the crystal's structure and ground state.", "r²SCAN puts ytterbium's filled 4f states too high, which often closes a gap. In that functional the crystal's electrons nearly fill whole bands, so the real one may well be a semiconductor.", "Spin–orbit coupling takes the ground state's density of states at the Fermi level from 0.32 to 0.57 per eV per atom. So large a change may come from a sharp peak, and is then unreliable."]}, "run_times": {"this_property": ["r²SCAN+rVV10 single point with independent-particle optics (8 atoms, 256 k-points, 128-point k-mesh for the optics, 142 bands, k·p interpolation between the k-points): 3.0 min on 4 vCPUs (Intel Xeon)."]}}